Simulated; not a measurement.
{"formula": "Fe2Se3", "space_group": "C2/m", "property": "Bader charges", "method": {"name": "r²SCAN, with Bader's analysis of the density", "program": "our DFT code", "known_error": "In our tests on over 100 crystals, our DFT code's and VASP's mean charges of an element differed by 0.01 e in the median, and by about 0.3 e at most, in perchlorates, where our DFT code's match a calculation with all the electrons."}, "notes": ["Sites are numbered by element in the order of the structure's list, and are given only where an element's atoms differ by 0.05 e or more.", "A Bader charge is not an oxidation state: in a salt it's usually smaller, and in an alloy it also counts how the atoms share the space.", "Our own script averages the atoms' charges, and gives any maximum of the density on a bond between two like atoms of a non-metal or metalloid to those atoms.", "Electrons between the atoms, as in an electride, count as an atom's unless the density has a maximum there.", "The remaining notes are on the crystal's structure and ground state.", "Without a U, r²SCAN can turn an insulating sulfide or selenide with moments into a metal, as r²SCAN did GaV₄S₈ in our tests, though most such metals had no gap in HSE06 either.", "r²SCAN can give a metal moments that are too large, or that the real one lacks, and can choose the wrong order."], "values": {"mean_charges_e": {"Fe": 1.07, "Se": -0.72}, "charges_of_unlike_sites_e": {"Se1": -0.73, "Se2": -0.79, "Se3": -0.63}, "mean_basin_volumes_Å3": {"Fe": 11.0, "Se": 25.6}}, "structure": {"cell": {"a": 13.252, "b": 3.621, "c": 8.485, "beta": 104.14}, "sites": [["Fe", "4i", 0.144, 0, 0.3184], ["Fe", "4i", 0.3403, 0, 0.1646], ["Se", "4i", 0.1383, 0, 0.0286], ["Se", "4i", 0.2058, 0, 0.6395], ["Se", "4i", 0.4809, 0, 0.681]], "relaxed_in": "r²SCAN", "starting_structure": "a calculated one from the Open Quantum Materials Database"}, "ground_state": {"method": "r²SCAN", "program": "our DFT code", "energy_above_hull_meV_per_atom": 97, "magnetic_order": "ferrimagnetic"}, "notes_on_the_results": {"notes": ["The remaining notes are on the crystal's structure and ground state.", "Its opposed Fe moments are equal, as in an antiferromagnet, and it counts as ferrimagnetic only because no symmetry relates their sites."]}, "run_times": {"this_property": ["Our DFT code, r²SCAN single point with Bader charges (10 atoms, 540 k-points, spin-polarised): 60 s on 16 vCPUs (AMD EPYC)."]}}